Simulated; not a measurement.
{"formula": "La2O", "space_group": "P4/mmm", "property": "shifts of the vibrations at Γ with pressure", "method": {"name": "harmonic modes at Γ, from force constants by perturbation theory in r²SCAN, in cells with 2% less and more volume, with the shape and atoms relaxed", "program": "The DFT code, with our own scripts for the modes and their slopes", "known_error": "In our only test on a metal, Sb, the slope was nearly twice the measured one, while in 14 insulators without moments, half of 62 measured slopes, all under 10 cm⁻¹ per GPa, were met within 0.4."}, "notes": ["A Grüneisen parameter is −d ln ν/d ln V, and a slope is that times the frequency over the bulk modulus, both at zero pressure and 0 K.", "In our tests, two codes' Grüneisen parameters differed by up to 0.15 for lines above 170 cm⁻¹, and mostly by up to 0.4 for those from 90 to 150, and none under 90 was compared. For a line near 90 cm⁻¹ that pressure softens fast, they were −5.9 and −4.4.", "In our tests on 20 non-magnetic metals in r²SCAN, 1.5 times the k-points along each axis changed the highest line's Grüneisen parameter by 3% or less in 18, and by 10 and 14% in the other two.", "The k-points can move a metal's low modes far: in our tests a denser mesh raised one by half in one metal, and made a large imaginary one real in another."], "caution": "Some of these results are doubtful; see the notes after them.", "structure": {"cell": {"a": 3.674, "c": 5.127}, "sites": [["La", "1a", 0, 0, 0], ["La", "1d", 0.5, 0.5, 0.5], ["O", "1b", 0, 0, 0.5]], "relaxed_in": "r²SCAN", "starting_structure": "a calculated one from the Alexandria database"}, "values": {"highest_mode_slope_cm-1_per_GPa": 9.5, "highest_mode_gruneisen_parameter": 2.47, "least_gruneisen_parameter_of_modes_from_50_cm-1": 0.8, "modes": [{"frequency_cm-1": 86, "symmetry": "A2u", "allowed_in": "infrared", "gruneisen_parameter": 2.0, "slope_cm-1_per_GPa": 2.4, "kinetic_energy_and_motion": "La 98%"}, {"frequency_cm-1": 99, "symmetry": "Eu", "allowed_in": "infrared", "gruneisen_parameter": 0.8, "slope_cm-1_per_GPa": 1.0, "kinetic_energy_and_motion": "La 100%"}, {"frequency_cm-1": 276, "symmetry": "A2u", "allowed_in": "infrared", "gruneisen_parameter": 2.68, "slope_cm-1_per_GPa": 10.1, "kinetic_energy_and_motion": "O 93%; stretches La–O"}, {"frequency_cm-1": 282, "symmetry": "Eu", "allowed_in": "infrared", "gruneisen_parameter": 2.47, "slope_cm-1_per_GPa": 9.5, "kinetic_energy_and_motion": "O 94%; stretches La–O"}], "bulk_modulus_GPa": 73, "percent_change_of_axes_for_1_percent_of_volume": {"a": 0.37, "c": 0.26}}, "ground_state": {"method": "r²SCAN", "program": "dft", "energy_above_hull_meV_per_atom": 40, "magnetic_order": "none"}, "notes_on_the_results": {"notes": ["If it's really a metal, free electrons largely hide the infrared lines.", "A separate calculation of its harmonic spectrum, by frozen waves, found no imaginary mode at its own wavevectors."]}, "run_times": {"this_property": ["r²SCAN relaxation in a fixed cell, 7 runs (3 atoms, 2,916 k-points, 1 step): 3 to 10 s each on 16 vCPUs, summing to 46 s.", "r²SCAN DFPT Γ-point phonons with their ground state, 3 runs (3 atoms, 2,916 k-points): 2.0 to 3.5 min each on 16 vCPUs (Intel Xeon), summing to 8.3 min.", "Together these used 2.4 vCPU-hours."]}}